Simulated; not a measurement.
{"formula": "PbS", "space_group": "P6_3mc", "property": "Bader charges", "method": {"name": "r²SCAN+rVV10, with Bader's analysis of the density", "program": "our DFT code", "known_error": "In our tests on over 100 crystals, our DFT code's and VASP's mean charges of an element differed by 0.01 e in the median, and by about 0.3 e at most, in perchlorates, where our DFT code's match a calculation with all the electrons."}, "notes": ["A Bader charge is not an oxidation state: in a salt it's usually smaller, and in an alloy it also counts how the atoms share the space.", "Our own script averages the atoms' charges, and gives any maximum of the density on a bond between two like atoms of a non-metal or metalloid to those atoms.", "The values leave out spin–orbit coupling.", "The remaining notes are on the crystal's structure and ground state.", "The ground state's two gaps alone don't show whether spin–orbit coupling has inverted the bands.", "Without spin–orbit coupling, the gap in r²SCAN+rVV10 of a compound of Pb, Bi or Po can be far wider than the real one, as it is in PbTe and Bi₂Te₃.", "With spin–orbit coupling a gap in r²SCAN+rVV10 is usually too narrow, unless the bands are inverted, so it needn't be nearer the real one than the gap without."], "structure": {"cell": {"a": 4.085, "c": 7.473}, "sites": [["Pb", "2a", 0, 0, 0], ["S", "2b", "1/3", "2/3", 0.2136]], "relaxed_in": "r²SCAN+rVV10", "starting_structure": "a calculated one from the Open Quantum Materials Database"}, "values": {"mean_charges_e": {"Pb": 1.03, "S": -1.03}, "mean_basin_volumes_Å3": {"Pb": 24.9, "S": 29.1}}, "ground_state": {"method": "r²SCAN+rVV10", "program": "our DFT code", "energy_above_hull_meV_per_atom": 65, "magnetic_order": "none"}, "notes_on_the_results": {"notes": ["The remaining notes are on the crystal's structure and ground state.", "The crystal lies 65 meV per atom above another structure of this formula, a measured one (COD 9013402) in space group Fm-3m."]}, "run_times": {"this_property": ["Our DFT code, r²SCAN+rVV10 single point with Bader charges (4 atoms, 405 k-points): 8 s on 4 vCPUs (AMD EPYC)."]}}